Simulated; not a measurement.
{"formula": "Co9Si4B2", "space_group": "I-42m", "property": "surface energy and work function", "of": {"face": "(1 1 0)", "termination": "half a plane of CoSi2, with 2 Co at 1.30 Å beneath it as cut"}, "method": {"name": "r²SCAN on a slab", "program": "dft", "known_error": "In our r²SCAN tests on four faces of Fe and Ni, work functions were 0.25 to 1.0 eV too low, and Fe's mean surface energy matched measurement; other magnets' are untested."}, "notes": ["The slab was started in the crystal's magnetic order, and no other was tried at the face.", "The surface stress is rough: in our test on one face of a metal, it went from 0.8 to 1.9 N/m with the mesh and the thickness.", "The moments are sizes, for each element's outermost atoms, however deep those lie. Each is within a sphere whose radius is about 0.4 of its atom's shortest bond, so a change in that bond at the face changes the value by that alone.", "The cut leaves half of one plane on each side, and a face that ends in a whole plane can have very different values.", "The cut breaks 36.2 Co–Si (2.22 to 2.61 Å) and 24.1 Co–Co (2.61 to 2.77 Å) bonds per nm², for the two new faces together.", "The slab is bare and stoichiometric. A learned potential (PET-OMat) chose its cut and starting positions, from which r²SCAN relaxed it. A reconstruction may have been missed, and no other thickness was tried.", "The remaining notes are on the crystal's structure and ground state.", "r²SCAN can give a metal moments that are too large, or that the real one lacks, and can choose the wrong order."], "structure": {"cell": {"a": 8.479, "c": 4.151}, "sites": [["Co", "2a", 0, 0, 0], ["Co", "16j", 0.0774, 0.2947, 0.2437], ["Si", "8i", 0.1553, 0.1553, 0.7068], ["B", "4c", 0, 0.5, 0]], "relaxed_in": "r²SCAN", "starting_structure": "a calculated one, made by putting other elements into a structure from the Materials Project or the Crystallography Open Database and relaxing it with the learned potential PET-OMat", "slab": {"atoms": 60, "thickness_A": 12.0, "surface_cell": {"a": 4.15, "b": 11.99, "gamma": 90.0}}}, "values": {"surface_energy_J_per_m2": 2.41, "work_function_eV": 5.0, "tensile_surface_stress_averaged_over_directions_N_per_m": 1.5, "outer_atoms_move_out_from_slab_middle_A": {"Co": -0.22, "Si": -0.03}, "moment_within_spheres_of_topmost_atoms_μB": {"Co": 1.08}, "their_moment_within_spheres_in_the_crystal_μB": {"Co": 0.39}}, "ground_state": {"method": "r²SCAN", "program": "dft", "energy_above_hull_meV_per_atom": 0, "magnetic_order": "ferromagnetic"}, "notes_on_the_results": {"notes": ["Another cut of this face gives 2.43 J/m², as the mean of its two sides."]}, "run_times": {"this_property": ["The learned potential PET-OMat, first guess at the structure, which DFT may not use (15 atoms): 11 s on 4 vCPUs (Intel Xeon).", "The learned potential PET-OMat, screening and relaxations of candidate slabs, 3 runs (at most 96 atoms): from 1.8 min (1 face) to 3.8 min (12 faces) on 16 vCPUs (AMD EPYC), summing to 7.3 min.", "r²SCAN relaxation in a fixed cell, 2 runs (spin-polarised, cell with vacuum): 2.0 min (45 atoms, 45 k-points, 5 steps) and 4.8 min (75 atoms, 25 k-points, 9 steps) on 16 vCPUs (AMD EPYC).", "r²SCAN single point, 2 runs (spin-polarised, cell with vacuum): 3.7 min (45 atoms, 98 k-points) and 4.9 min (75 atoms, 49 k-points) on 16 vCPUs (AMD EPYC).", "r²SCAN single point, 5 runs (spin-polarised): from 2.0 min (15 atoms, 1,568 k-points) to 6.6 min (75 atoms, 49 k-points, cell with vacuum) on 16 vCPUs, summing to 20 min.", "r²SCAN single point, 2 runs (spin-polarised): 10 s (15 atoms, 2,156 k-points) and 11 s (60 atoms, 70 k-points, cell with vacuum) on one H100 GPU.", "r²SCAN relaxation in a fixed cell, 2 runs (spin-polarised, cell with vacuum): 2.3 min (30 atoms, 81 k-points, 5 steps) and 5.0 min (75 atoms, 25 k-points, 6 steps) on 16 vCPUs.", "r²SCAN relaxation in a fixed cell (60 atoms, 36 k-points, spin-polarised, cell with vacuum, 5 steps): 14 s on one H100 GPU.", "Together these used 13 vCPU-hours and 34 s of an H100.", "These runs were for 5 cuts of its faces together."]}}